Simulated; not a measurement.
{"formula": "BiCuF6", "space_group": "Fm-3m", "property": "magnetic ground state among collinear orders", "method": {"name": "r²SCAN", "program": "dft", "known_error": "On insulators without a U in our tests, it told rightly whether a magnet has a net moment or is an antiferromagnet in 124 of 135, missed measured ordered moments by 0.4 μB on average, and gave an order to 9 of 22 that really have none. Its competing phases and elements may have used one too. Put on one zero, their energies agreed within 0.13 meV per atom in nine of ten, but about one magnetic run in fifty ended in another state."}, "notes": ["The moments are spins alone, and a site's is that within a sphere whose radius is about 0.4 of its atom's shortest bond.", "The values with spin–orbit coupling rest on a further run, with no atom moved and the spins started along c. All the others leave it out."], "caution": "Some of these results are doubtful; see the notes after them.", "values": {"magnetic_order": "antiferromagnetic", "kind_of_order_is_decided_in_this_method": true, "net_moment_μB_per_formula_unit": 0.0, "site_moments_μB": {"Cu": [1.12, -1.12], "F": [0.08, -0.08]}, "with_spin_orbit": {"sizes_of_spin_moments_μB": {"Cu": 1.11}}, "without_it_on_the_same_k_points": {"sizes_of_spin_moments_μB": {"Cu": 1.12}}, "list_of_orders": [{"order": "the ground state's order (spins opposed in half of the Cu–Cu pairs at 5.82 Å)", "energy_meV_per_magnetic_atom": -117}, {"order": "spins opposed in 2/3 of the Cu–Cu pairs at 5.82 Å", "energy_meV_per_magnetic_atom": -74}, {"order": "parallel spins", "energy_meV_per_magnetic_atom": 0}, {"order": "no moments", "energy_meV_per_magnetic_atom": 508}]}, "structure": {"cell": {"a": 8.218}, "sites": [["Bi", "4a", 0, 0, 0], ["Cu", "4b", 0.5, 0.5, 0.5], ["F", "24e", 0.2689, 0, 0]], "relaxed_in": "r²SCAN", "starting_structure": "a calculated one from the Open Quantum Materials Database"}, "ground_state": {"method": "r²SCAN", "program": "dft", "energy_above_hull_meV_per_atom": 44}, "notes_on_the_results": {"notes": ["By their coarse meshes of k-points, the list's energies can be several meV off.", "Spins are opposed in half of the Cu–Cu pairs at 5.81 Å and in all at 8.22 Å. The spins form alternating (111) layers, 4.7 Å apart.", "This is the lowest state found from four collinear starts. The list's distances and energies, per Cu, are from rougher runs with fewer k-points, on the structure relaxed from parallel spins. With the two compared states relaxed and with the full k-points, this state lies 124 meV per Cu below parallel spins. In the list, the states at 0 and +508 are metals.", "In its magnetic order, a distortion strains the crystal by up to 0.3%, which is averaged out in the structure that is given.", "Without a U, the gap in r²SCAN of a compound with moments on an open d shell can be several times too narrow."]}}